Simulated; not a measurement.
{"material": "amorphous Al₃O₃N", "defect": "electrons trapped by the film itself, singly and as a closed-shell pair", "method": "These results are calculated by density functional theory, in the hybrid HSE06 unless a key names another functional. The film is modelled by 6 periodic cells, with no surface, which were chosen from 12 for a low energy and a wide gap. First the learned potential PET-MAD-S 1.6 quenched them from the melt at about 60 K/ps, with springs to keep hot anions from pairing. r²SCAN then aged each by keeping whichever of over 100 local disturbances lowered it, and r²SCAN+rVV10 relaxed it to zero stress. Plain r²SCAN then relaxed its atoms once more. Each site is one cell, with the deepest trap that was found in it at each charge. A pair can lie elsewhere than a single carrier, or switch several bonds, so U needn't be one trap's. Our plane-wave PAW DFT code relaxed each charge at fixed volume and spin, first in r²SCAN (500 eV) from distorted starts and from the neighbouring charges' structures, and then in HSE06 (450 eV) from the best of those, at the k-point (¼, ¼, ¼), with Γ too for the band edges. Spin–orbit coupling and zero-point motion are left out. Charged cells have Kumagai and Oba's correction, and vertical levels that of Gake et al., both in our own code, with the film's dielectric constants from perturbation theory in r²SCAN, at Γ in one to three of its cells.", "known_error": "In our tests, mostly on vacancies, H and main-group guests in oxides and nitrides, a site's thermodynamic level in HSE06 moved by 0.05 eV in VASP at the same structures (root mean square), by 0.2 in a cell four times as large, and by 0.2 with 60% more starts, which moved a mean of six sites by 0.1. Most hardly moved, and a few by 1 eV or more. Those starts moved HSE06's vertical levels by 0.4 eV, and formation energies in both HSE06 and r²SCAN by 0.2, apart from two sites in Si₃N₄. Where we compared them, HSE06's gaps of such cells lay from about 1.5 eV under measured ones (SiO₂ and AlN) to about 1 over (Nb₂O₅), so whether a level near an edge is in a real film's gap isn't settled.", "check_against_measurements": "We found no measured level of an identified defect in an amorphous nitride. In HSE06, eleven vertical levels in amorphous oxides were 0.9 eV from measured absorption, photoemission and detrapping energies (root mean square), which misses our bar of 0.6, though an absorption also has the attraction that these leave out. The error in a change was 1.2 eV, against 2.1 for predicting none. HSE06's thermodynamic levels in two silicate glasses failed against redox potentials in melts: under 80% of pairs were in order, and changes were worse than predicting none. A melt compensates each charge and these cells don't, and the errors follow the defect's charge, by about 1 eV for each unit.", "definitions": "A level is the Fermi level at which two relaxed charges are equal in energy, whatever barrier lies between them. A vertical level keeps the atoms of its first charge, and has no attraction between electron and hole. Each method's edges are its own highest filled and lowest empty levels of the same cell with nothing added. They can be tail states, and they and the film's own traps can lie on the miscoordinated atoms that a fast quench leaves. U is the level at which a charge gains an electron less that at which it loses one. A carrier counts as spread if under about half of it lies in a sphere of 15 atoms' volume. So small a cell can't hold a shallow, hydrogen-like state. A state with no unpaired electron is spin-restricted. Each method has its own state of each charge, which is the lowest that it found, except that one with a spread carrier has to be 0.7 eV lower to count. Charges that weren't tried can be lower, as the film itself can trap further carriers. A bond is any contact within 0.45 Å of the covalent radii's sum that no third atom bridges at over 80°. An atom's spin or share is that in its Voronoi cell.", "charges_tried": ["0", "−1", "−2"], "site": "6 of 6", "the_host_cells_atoms_by_number_of_bonds_in_r2scan": {"Al": {"4": 30, "5": 16, "6": 2}, "N": {"3": 3, "4": 13}, "O": {"3": 41, "4": 7}}, "structure_before_relaxing_made_from_the_r2scan_host": {"lattice_angstrom": [[10.571, -0.073, -0.04], [-0.075, 10.86, 0.079], [-0.041, 0.079, 10.579]], "positions_angstrom": {"Al1": [8.94, 5.71, 9.36], "Al2": [2.01, 1.91, 4.9], "Al3": [0.2, 10.23, 4.51], "Al4": [6.07, 4.54, 8.64], "Al5": [5.34, 1.67, 9.8], "Al6": [-0.13, 4.74, 6.77], "Al7": [8.74, 5.24, 4.25], "Al8": [7.99, 3.13, 10.71], "Al9": [10.03, 6.71, 1.65], "Al10": [9.63, 2.26, 4.95], "Al11": [1.57, 8.31, 3.0], "Al12": [0.08, 1.65, 10.36], "Al13": [0.91, 4.6, 4.06], "Al14": [5.03, 9.9, 1.09], "Al15": [8.02, 10.0, 6.24], "Al16": [2.28, 0.01, 1.42], "Al17": [7.71, 8.81, 0.85], "Al18": [6.19, 1.69, 6.81], "Al19": [2.73, 2.69, -0.15], "Al20": [0.58, 1.85, 7.75], "Al21": [6.01, 4.5, 5.49], "Al22": [3.66, 4.23, 3.68], "Al23": [4.29, 7.11, 2.81], "Al24": [0.39, 4.37, 10.06], "Al25": [3.97, 7.96, 8.19], "Al26": [6.89, 2.9, 3.47], "Al27": [0.96, 7.15, 8.51], "Al28": [0.68, 9.63, 7.32], "Al29": [5.46, 6.88, 0.22], "Al30": [6.91, 6.31, 2.73], "Al31": [8.07, 0.53, 8.9], "Al32": [3.58, 2.64, 7.57], "Al33": [5.37, 4.1, 1.15], "Al34": [3.34, 5.34, 9.46], "Al35": [7.77, 6.62, 6.83], "Al36": [6.03, 8.68, 5.1], "Al37": [4.52, 1.37, 3.05], "Al38": [3.59, 10.78, 6.03], "Al39": [0.26, 7.02, 5.55], "Al40": [7.05, 8.45, 8.53], "Al41": [7.52, 11.0, 3.33], "Al42": [3.05, -0.09, 9.0], "Al43": [10.13, 9.89, 1.95], "Al44": [3.09, 5.43, 6.42], "Al45": [9.74, 9.33, 10.04], "Al46": [2.92, 8.38, 5.62], "Al47": [2.58, 8.2, 10.83], "Al48": [1.9, 5.64, 1.59], "N49": [0.14, 8.69, 8.81], "N50": [0.01, 5.43, 8.49], "N51": [9.47, 8.42, 1.13], "N52": [4.31, 8.11, 1.16], "N53": [7.45, 0.49, 7.2], "N54": [2.71, 7.12, 9.28], "N55": [7.9, 9.62, 9.66], "N56": [7.01, 4.77, 4.01], "N57": [1.32, 5.42, 5.65], "N58": [7.09, 8.33, 6.63], "N59": [5.13, 5.26, 10.09], "N60": [9.25, 6.0, 5.9], "N61": [1.43, 7.4, 1.42], "N62": [3.48, 4.44, 7.88], "N63": [2.2, 4.49, 0.18], "N64": [1.21, 10.09, 2.79], "O65": [1.08, 2.79, 9.23], "O66": [9.74, 1.16, 8.77], "O67": [9.87, 5.59, 0.27], "O68": [1.92, 9.99, 5.71], "O69": [6.73, 9.95, 1.81], "O70": [4.72, 3.17, 2.85], "O71": [8.3, 1.82, 3.95], "O72": [3.13, 5.62, 2.83], "O73": [9.85, 9.91, 6.1], "O74": [6.52, 5.28, 7.01], "O75": [3.47, 1.07, 4.45], "O76": [7.2, 1.65, 10.07], "O77": [4.47, 1.2, 6.82], "O78": [6.24, 2.77, 5.45], "O79": [7.74, 4.36, 9.42], "O80": [10.08, 2.88, 6.63], "O81": [7.02, 7.21, 0.99], "O82": [1.45, 0.26, 8.03], "O83": [3.75, 7.12, 6.61], "O84": [4.87, 10.8, 10.08], "O85": [4.46, 9.4, 5.41], "O86": [5.84, 7.48, 3.78], "O87": [4.27, 4.78, 5.21], "O88": [4.53, 2.68, 0.38], "O89": [7.04, 3.47, 1.54], "O90": [7.08, 10.03, 4.72], "O91": [3.51, 9.62, 7.82], "O92": [3.01, 7.87, 3.92], "O93": [5.48, 7.89, 9.13], "O94": [0.49, 5.39, 2.6], "O95": [2.13, 3.34, 3.87], "O96": [10.22, -0.06, 0.38], "O97": [9.8, 2.95, 0.26], "O98": [0.29, 8.17, 4.24], "O99": [2.08, 2.31, 6.61], "O100": [2.36, 9.97, 10.57], "O101": [8.01, 6.91, 8.58], "O102": [8.71, 6.39, 2.9], "O103": [9.22, 10.39, 3.33], "O104": [3.4, 1.7, 9.1], "O105": [0.41, 1.23, 4.7], "O106": [5.68, 2.77, 8.27], "O107": [5.38, 5.71, 2.01], "O108": [9.87, 3.87, 4.27], "O109": [1.27, 7.86, 6.74], "O110": [6.21, 1.24, 3.05], "O111": [3.98, 0.13, 1.93], "O112": [1.74, 1.57, 0.8]}}, "gap_in_hse06_ev": 3.96, "gap_in_r2scan_ev": 3.12, "levels": [{"charges": "0/−1", "above_valence_edge_in_hse06_ev": 4.3, "below_conduction_edge_in_hse06_ev": -0.34, "above_valence_edge_in_r2scan_ev": 3.63, "notes_on_hse06": ["Here it lies above the conduction edge, so charge −1 is at best metastable."]}, {"charges": "−1/−2", "above_valence_edge_in_hse06_ev": 3.99, "below_conduction_edge_in_hse06_ev": -0.03, "above_valence_edge_in_r2scan_ev": 3.44, "notes_on_hse06": ["Here it lies above the conduction edge, so charge −2 is at best metastable."]}, {"charges": "0/−2", "above_valence_edge_in_hse06_ev": 4.15, "below_conduction_edge_in_hse06_ev": -0.18, "above_valence_edge_in_r2scan_ev": 3.53, "notes_on_hse06": ["Here it lies above the conduction edge, so charge −2 is at best metastable."]}], "vertical_levels": [{"from_charge": "−1", "to_charge": "0", "above_valence_edge_in_hse06_ev": 2.36, "below_conduction_edge_in_hse06_ev": 1.61}, {"from_charge": "−2", "to_charge": "−1", "above_valence_edge_in_hse06_ev": 2.02, "below_conduction_edge_in_hse06_ev": 1.94}], "u_by_charge_in_hse06_ev": {"−1": -0.31}, "states_in_hse06": [{"charge": "0", "unpaired_electrons": 0, "lowest_of_the_charges_tried_at_fermi_levels": "throughout the gap", "unpaired_electrons_tried_in_either_method": [0], "starts": {"HSE06": 1, "r²SCAN": 2}, "largest_force_ev_per_angstrom": 0.014}, {"charge": "−1", "unpaired_electrons": 1, "carriers": "bound", "correction_included_in_hse06_ev": 0.21, "atoms_with_most_spin": [{"atom": "Al39", "spin": 0.24, "bonds": "O at 1.78, O at 1.83, N at 1.92, N at 1.99 Å"}, {"atom": "Al13", "spin": 0.19, "bonds": "O at 1.76, O at 1.78, O at 1.82, N at 1.91 Å"}, {"atom": "N57", "spin": 0.1, "bonds": "Al at 1.87, Al at 1.90, Al at 1.91, Al at 1.99 Å"}], "other_minima": [{"uncorrected_energy_over_this_in_hse06_ev": 0.09, "unpaired_electrons": 1}], "unpaired_electrons_tried_in_either_method": [1], "starts": {"HSE06": 6, "r²SCAN": 13}, "largest_force_ev_per_angstrom": 0.017, "relaxed_positions_of_atoms_that_moved_over_0.15_angstrom": {"Al4": [5.92, 4.53, 8.59], "Al13": [0.89, 4.78, 4.04], "Al39": [0.29, 6.95, 5.41], "N57": [1.4, 5.34, 5.79], "N62": [3.7, 4.43, 7.9], "O94": [0.46, 5.16, 2.38], "O98": [0.27, 8.34, 4.3]}}, {"charge": "−2", "unpaired_electrons": 0, "carriers": "bound", "correction_included_in_hse06_ev": 0.83, "shortest_new_or_shortened_unbridged_contacts_between_the_films_cations": ["Al10–Al15 at 2.58 Å"], "trapped_pairs": [{"what": "a pair of electrons", "mainly_on": [{"atom": "Al10", "share": 0.29, "bonds": "O at 1.85, O at 1.86, O at 1.88, O at 2.23, Al at 2.58 Å"}, {"atom": "Al15", "share": 0.25, "bonds": "N at 1.84, O at 1.86, O at 1.90, Al at 2.58 Å"}]}], "unpaired_electrons_tried_in_either_method": [0], "starts": {"HSE06": 1, "r²SCAN": 20}, "largest_force_ev_per_angstrom": 0.009, "relaxed_positions_of_atoms_that_moved_over_0.15_angstrom": {"Al10": [9.42, 2.01, 4.84], "Al15": [8.26, 10.82, 6.04], "Al26": [7.0, 2.94, 3.16], "Al40": [7.06, 8.58, 8.37], "N53": [7.23, 0.29, 7.4], "N58": [6.88, 8.15, 6.59], "O71": [8.46, 1.92, 3.25], "O78": [6.32, 2.7, 5.56], "O89": [6.98, 3.55, 1.41], "O90": [7.1, 10.18, 4.74], "O105": [0.46, 1.23, 4.56]}}]}